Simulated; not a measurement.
{"formula": "C17H13ClFNO3", "space_group": "P-1", "property": "refractive index and optical absorption", "method": {"name": "r²SCAN+rVV10 by independent particles, moved to HSE06's gap, without excitons, local fields, phonons or spin–orbit coupling", "program": "dft", "known_error": "In our tests on three crystals of molecules or rare-gas atoms the refractive index was 6 to 9% too high, partly because their relaxed cells are denser than the measured ones."}, "notes": ["Local fields, which are strong in a molecule or a molecular ion, would lower the index most along its bonds, and can halve the birefringence, though they hardly changed a carbonate's.", "The onsets rest on HSE06's gap, which is too narrow in such crystals, and leave out excitons, which lower a real edge and so take back much of that error, or reverse it. In our two tests, that gap lay 0.3 and 0.4 eV above the measured edge of absorption.", "Coordinates of k are in the reciprocal axes of the conventional cell."], "caution": "The crystal's structure or ground state is in some doubt; see the notes after the results.", "values": {"refractive_index_at_long_wavelengths": 1.74, "electronic_permittivity": 3.04, "refractive_index_at_589_nm": 1.79, "refractive_index_at_589_nm_by_polarisation": {"at 30° from a": 1.62, "at 39° from c": 1.84, "at 9° from b": 1.9}, "birefringence_at_long_wavelengths": 0.247, "birefringence_at_589_nm": 0.286, "abbe_number": 20, "onset_of_direct_absorption_at_1_per_μm_eV": 3.14, "onset_above_band_gap_eV": 0.25, "onset_of_direct_absorption_at_10_per_μm_eV": 4.18, "direct_absorption_at_589_nm_per_μm": 0, "efficiency_of_an_ideal_solar_cell_0.5_μm_thick_by_direct_absorption_percent": 1.9}, "structure": {"cell": {"a": 9.053, "b": 9.253, "c": 10.009, "alpha": 99.59, "beta": 101.59, "gamma": 112.79}, "sites": [["C", "2i", 0.0183, 0.3365, 0.3836], ["C", "2i", 0.0391, 0.4335, 0.2907], ["C", "2i", 0.1361, 0.3937, 0.5148], ["C", "2i", 0.1305, 0.2295, 0.9258], ["C", "2i", 0.1758, 0.5869, 0.3278], ["C", "2i", 0.1988, 0.1133, 0.8667], ["C", "2i", 0.2703, 0.0467, 0.4431], ["C", "2i", 0.2746, 0.5441, 0.5537], ["C", "2i", 0.2712, 0.3927, 0.0198], ["C", "2i", 0.293, 0.6405, 0.4596], ["C", "2i", 0.2937, 0.9499, 0.3642], ["C", "2i", 0.2984, 0.0724, 0.9853], ["C", "2i", 0.3196, 0.8323, 0.2672], ["C", "2i", 0.3947, 0.3629, 0.1186], ["C", "2i", 0.4055, 0.2208, 0.1036], ["C", "2i", 0.4602, 0.7634, 0.7744], ["C", "2i", 0.4798, 0.5205, 0.7474], ["H", "2i", 0.0513, 0.1739, 0.9901], ["H", "2i", 0.0918, 0.7783, 0.6428], ["H", "2i", 0.0518, 0.2499, 0.8403], ["H", "2i", 0.0955, 0.0015, 0.795], ["H", "2i", 0.2228, 0.466, 0.0781], ["H", "2i", 0.2127, 0.9819, 0.0259], ["H", "2i", 0.2553, 0.135, 0.5157], ["H", "2i", 0.2802, 0.1694, 0.8042], ["H", "2i", 0.3203, 0.8635, 0.167], ["H", "2i", 0.3336, 0.4666, 0.9549], ["H", "2i", 0.401, 0.7573, 0.4917], ["H", "2i", 0.3731, 0.0162, 0.9457], ["H", "2i", 0.44, 0.831, 0.3102], ["O", "2i", 0.1855, 0.6716, 0.2294], ["O", "2i", 0.4119, 0.8644, 0.7511], ["O", "2i", 0.4549, 0.3821, 0.6956], ["N", "2i", 0.3941, 0.6032, 0.6874], ["Cl", "2i", 0.1065, 0.6315, 0.8737], ["F", "2i", 0.1122, 0.304, 0.6081]], "relaxed_in": "r²SCAN+rVV10", "starting_structure": "a measured one from the Crystallography Open Database"}, "ground_state": {"method": "r²SCAN+rVV10", "program": "dft", "energy_above_hull_meV_per_atom": 336, "magnetic_order": "none"}, "notes_on_the_results": {"notes": ["Every transition is moved up by 0.89 eV, which makes the least direct gap 2.92 eV, as in HSE06. The band gap in HSE06 is 2.89 eV, and without phonons nothing is absorbed between the two.", "The transition across r²SCAN+rVV10's least direct gap, at the zone-boundary point k = (0, 0.5, −0.5), is forbidden or nearly so: its Kane energy 2|p|²/m is under 0.01 eV. The first transition at that point whose mean Kane energy is 1 eV or more lies 1.87 eV higher.", "Some polarisation reaches 1 per μm at 3.09 eV, and each has done so by 4.61 eV. But they don't all reach it at once until 5.36 eV.", "Up to 10 eV, the mean ε₂, smoothed by 0.1 eV, has 5 peaks, of which the lowest in energy and the most prominent are 1.0 at 4.3 eV, 3.6 at 4.9 eV, 4.0 at 5.6 eV and 2.1 at 6.3 eV.", "Sunlight (AM1.5G) offers 2.5 mA/cm² above the band gap of 2.89 eV, of which a film 500 nm thick on a mirror, with no reflection at its front, absorbs 0.8. With only the radiative loss of a perfect absorber with that gap, a film's efficiency would be 1.9%.", "The remaining notes are on the crystal's structure and ground state.", "Its volume ends 7% smaller than in the measured structure from which it began. The calculation leaves out thermal and zero-point expansion.", "In our tests on crystals of molecules, so narrow a gap in r²SCAN+rVV10 was typically 25 to 40% narrower than HSE06's, which may itself be too narrow."]}, "run_times": {"this_property": ["HSE06 single point with band energies (72 atoms, 12 k-points, bands at 4 k-points): 47 s on 32 vCPUs (Intel Xeon).", "r²SCAN+rVV10 single point with independent-particle optics (72 atoms, 3×3×3 k-mesh, 293 bands, k·p interpolation between the k-points): 57 s on 16 vCPUs (AMD EPYC).", "r²SCAN+rVV10 single point with independent-particle optics (72 atoms, 3×3×3 k-mesh, 1 k-point for the optics, 94 empty bands): 42 s on 16 vCPUs (AMD EPYC).", "Together these used 51 vCPU-minutes."]}}